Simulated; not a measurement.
{"formula": "BaRuF6", "space_group": "R-3m", "property": "magnetic ground state among collinear orders", "method": {"name": "r²SCAN", "program": "dft", "known_error": "On insulators without a U in our tests, it told rightly whether a magnet has a net moment or is an antiferromagnet in 124 of 135, missed measured ordered moments by 0.4 μB on average, and gave an order to 9 of 22 that really have none. Its competing phases and elements may have used one too. Put on one zero, their energies agreed within 0.13 meV per atom in nine of ten, but about one magnetic run in fifty ended in another state."}, "notes": ["The moments are spins alone, and a site's is that within a sphere whose radius is about 0.4 of its atom's shortest bond. That holds only a third to three quarters of a 4d or 5d ion's spin."], "caution": "Some of these results are doubtful; see the notes after them.", "structure": {"cell": {"a": 7.496, "c": 7.205}, "sites": [["Ba", "3a", 0, 0, 0], ["Ru", "3b", 0, 0, 0.5], ["F", "18h", 0.1183, 0.8817, 0.6607]], "relaxed_in": "r²SCAN", "starting_structure": "a calculated one, made by putting other elements into a structure from the Materials Project or the Crystallography Open Database and relaxing it with the learned potential PET-OMat"}, "values": {"magnetic_order": "antiferromagnetic", "kind_of_order_is_decided_in_this_method": true, "net_moment_μB_per_formula_unit": 0.0, "site_moments_μB": {"Ru": [1.18, -1.18], "F": [0.07, -0.07, 0.04, -0.04]}, "list_of_orders": [{"order": "spins opposed in all of the Ru–Ru pairs at 4.95 Å and none at 6.45 Å", "energy_meV_per_magnetic_atom": -0.2}, {"order": "spins opposed in 5/6 of the Ru–Ru pairs at 4.95 Å and 1/3 at 6.45 Å", "energy_meV_per_magnetic_atom": -0.2}, {"order": "spins opposed in 2/3 of the Ru–Ru pairs at 4.95 Å and 1/3 at 6.45 Å", "energy_meV_per_magnetic_atom": -0.2}, {"order": "the ground state's order (spins opposed in 2/3 of the Ru–Ru pairs at 4.95 Å and 2/3 at 6.45 Å)", "energy_meV_per_magnetic_atom": -0.2}, {"order": "parallel spins", "energy_meV_per_magnetic_atom": 0}]}, "ground_state": {"method": "r²SCAN", "program": "dft", "energy_above_hull_meV_per_atom": 0}, "notes_on_the_results": {"notes": ["By their coarse meshes of k-points, the list's energies can be several meV off.", "Spins are opposed in 2/3 of the Ru–Ru pairs at 4.95 Å and in 2/3 at 6.47 Å. The spins form alternating (110) layers, 3.7 Å apart.", "This is the lowest state found from eight collinear starts. The list's distances and energies, per Ru, are from rougher runs with fewer k-points, on the structure to which parallel spins first relaxed. With the two compared states relaxed and with the full k-points, this state lies 1.3 meV per Ru below parallel spins. The order that is lowest in the list has no final run to set against this one, so the pattern of the opposed spins is in doubt. The list leaves out further states, from −0.1 up.", "Parallel spins gain 8.3 meV per Ru by a distortion that changes the crystal's symmetry, to which an opposed order led, and the comparison allows for that.", "In its magnetic order, a distortion strains the crystal by up to 1.6% and shifts atoms by up to 0.01 Å, which is averaged out in the structure that is given. Before that averaging, Ru has 6 F (4 at 1.91 and 2 at 1.94 Å).", "Without a U, the gap in r²SCAN of a compound with moments on an open d shell can be several times too narrow.", "The ground state leaves out spin–orbit coupling, which is strong on Ru, and can change or remove the moments, and with them the order and any gap."]}}